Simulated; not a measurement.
{"property": "hyperfine couplings of a paramagnetic defect, as ESR and ENDOR would see them", "host": "silicon", "formula": "Si", "defect": "a vacancy of Si next to an interstitial O", "symbol": "v_Si–O_i", "charge": -1, "spin_S": "1/2", "method": "Every coupling is calculated by DFT, and not measured, in the plane-wave PAW program VASP 6.6.1 (a patched build), with the tensors as in Szász, Hornos, Marsman and Gali (Phys. Rev. B 88, 075202). Each is under its method's name: the screened hybrid HSE06; DD-PBE0, an unscreened hybrid with a share of 1/ε∞ = 0.089 of exact exchange (with ε∞ from HSE06 in our DFT code); the meta-GGA r²SCAN; or the GGA PBEsol. With less exact exchange a trapped carrier tends to spread further. The cell has 216 sites, on r²SCAN's lattice from our DFT code, with the Γ point alone, a cutoff of 400 eV and the PAW files O and Si_GW. The starting structure and the spin came from an earlier search over sites, shapes and spins, in r²SCAN and HSE06 in our DFT code. HSE06 relaxed it at that spin, aiming at forces under 0.05 eV/Å. Each method was then made self-consistent at that one structure and spin, from HSE06's orbitals. To show the one k-point's error, which is probably smaller in the hybrids, PBEsol was also run on a 2×2×2 Monkhorst–Pack mesh. The contact term includes VASP's perturbative term for the core's polarisation at O, which VASP finds with a GGA's potential in every method. It leaves out the frozen core's polarisation at Si. The calculation is scalar-relativistic, with no spin–orbit coupling, and so has no g shift and no orbital term. It has no vibrations either. Nuclear spins, moments and abundances are from EasySpin's table, after Stone (IAEA INDC(NDS)-0658 and 0650).", "lab_check": "For nuclei other than transition-metal guests' own, the method passed its check against 73 measured couplings of 45 centres: HSE06's median error in a coupling's size was 7%, with 65 within 30%. DD-PBE0's was 7%, r²SCAN's 10% and PBEsol's 19%. HSE06's median error in 16 measured quadrupole couplings' sizes was 8%, and 58 of 71 centres had the point group of their source's model. Signs weren't checked, and many of the measured values were read from abstracts or from others' tables. Another 8 measured centres have no finished calculation.", "known_error": "In tests in HSE06 on a few centres, the largest coupling of the atom with the most spin changed by up to 7% in a cell twice as large (5 centres, in SiC, AlN, Si₃N₄ and HfO₂), by up to 3% with a higher cutoff and finer grids (9 centres), and by under 1% when relaxed further (10). In the first two of those tests, weaker couplings changed by up to 11% and 6%. All of those were at the Γ point. For five more centres in smaller cells of InGaZnO₄, In₂O₃ and ZnO, three of them at a mean-value point, the higher cutoff and finer grids changed none by over 4%. In narrower gaps the spin reaches further, and the errors are larger: for Se⁺ in Si, in PBEsol, 512 sites on a mesh changed the nearest Si's coupling by about 20%, and a weaker one by over a factor of two. Each PAW file was tested on a few small radicals or free ions, against all-electron X2C in PySCF in the same functional, with the coupling's operator by our own code. Each isotope below has VASP's error in a for the worst test with s-like spin, and for the worst with pure p or d spin, whose a comes from polarisation alone, where there was such a test. Those errors are percentages of the all-electron HSE06 value, and a positive one lies on the side away from zero. With p or d spin, much of r²SCAN's and PBEsol's difference from HSE06 in a is this error in the core's treatment, so b and the atoms' spins compare the functionals more fairly. The field gradients weren't tested in that way. Quadrupole couplings of B, Zn, Ga, Ge and In may be somewhat off. Searching 61 defects again, with three times the random moves, found a lower state at 7 of their 183 stable charges (4%).", "definitions": "Couplings are for H = S·A·I, with the state's whole spin S, and include the sign of the isotope's magnetic moment. The isotropic part a is the contact term. The axial part b is half of the dipolar principal value of largest size, so an axial tensor has a + 2b along its axis and a − b across it. At g = 2, 28.0 MHz splits a line by 1 mT. Vzz is the electric field gradient's principal value of largest size, and η is |Vxx − Vyy|/|Vzz|. In the methods other than HSE06, b and Vzz are from the principal values whose axes lie nearest to HSE06's. An atom's spin is the net spin, in electrons, of all the space that is nearer to it than to any other atom, so a vacancy's is shared among its neighbours. The parts by angular momentum are those within its PAW sphere, which misses much of a diffuse orbital and can take in some of a neighbour's. Places are in Å from the defect's middle. They and the axes are in the Cartesian frame of the primitive cell below. A small v is a vacancy.", "structure_in_HSE06": {"in_words": "One O lies between the sites, with 2 Si at 1.68 Å. A 4-fold site of Si is empty, 1.13 Å from the O.", "atoms_as_element_x_y_z_spin": ["O 0.00 0.00 -0.56 0.03", "Si -1.16 1.15 -0.94 0.00", "Si 1.15 -1.16 -0.94 0.00", "Si 1.23 1.23 1.94 0.28", "Si -1.24 -1.24 1.94 0.28", "Si 2.73 0.03 -2.20 0.00", "Si 0.03 2.73 -2.21 0.00", "Si -2.73 -0.04 -2.21 0.00", "Si -0.04 -2.73 -2.20 0.00"]}, "spin_on_all_atoms_by_element": {"HSE06": {"O": 0.03, "Si": 0.97}, "DD-PBE0": {"O": 0.02, "Si": 0.98}, "r²SCAN": {"O": 0.03, "Si": 0.97}, "PBEsol": {"O": 0.02, "Si": 0.98}, "PBEsol on the mesh": {"O": 0.03, "Si": 0.97}}, "isotopes": {"¹⁷O": {"I": "5/2", "γ/2π_MHz/T": -5.774, "Q_barn": -0.0256, "natural_abundance_percent": 0.038, "tests_on_radicals": {"with s-like spin": {"all_electron_a_in_HSE06_MHz": -275, "VASP's_error_percent": {"HSE06": 3, "r²SCAN": 15, "PBEsol": 6}}, "with pure p spin": {"all_electron_a_in_HSE06_MHz": -58.8, "VASP's_error_percent": {"HSE06": 5, "r²SCAN": 69, "PBEsol": 19}}, "VASP's_error_in_b_in_HSE06_percent": 2}}, "²⁹Si": {"I": "1/2", "γ/2π_MHz/T": -8.465, "natural_abundance_percent": 4.6832, "tests_on_radicals": {"with s-like spin": {"all_electron_a_in_HSE06_MHz": -416, "VASP's_error_percent": {"HSE06": 1, "r²SCAN": -5, "PBEsol": 2}}, "with pure p spin": {"all_electron_a_in_HSE06_MHz": -145, "VASP's_error_percent": {"HSE06": 3, "r²SCAN": -15, "PBEsol": 8}}, "VASP's_error_in_b_in_HSE06_percent": -1}}}, "about_the_shells": "No symmetry was imposed on the runs. The approximate point group has those of the crystal's operations that keep the nearby atoms within 0.07 Å (0.2 Å in a flexible network, if its bonds match), and the main spins and their couplings within 15%, in HSE06 or on a mesh if one was run. Spins and tensors are averaged over it, since the supercell and its k-point often have less symmetry than the defect. Where they split like nuclei by more than that, the group found is too low. A shell is the nuclei of one element that lie about as far from the defect's middle and whose principal values match within about 5% of the largest, by symmetry or by chance. Its values are their mean, and its place, neighbours and axis are those of one of them. Only the defect's own atoms, those with the most spin and the most strongly coupled are given, and none that lies nearly as close to the defect's image in the next cell. The values are for one frozen structure, whose spin can be gathered on fewer atoms than ESR finds. A real centre that hops or tunnels between like distortions shows their average, and one on another of the host's sites may differ.", "approximate_point_group": "C2v", "shells": [{"nucleus": "¹⁷O", "count": 1, "role": "the defect's own", "place_Å": "0.00 0.00 -0.56", "from_the_nearest_atom_with_the_most_spin_Å": 3.05, "neighbours": "2 Si at 1.68 Å", "spin_on_each_atom": {"HSE06": 0.027, "DD-PBE0": 0.023, "r²SCAN": 0.025, "PBEsol": 0.017, "PBEsol on the mesh": 0.025}, "spin_in_its_sphere_in_HSE06": {"s": -0.001, "p": 0.01}, "isotropic_a_MHz": {"HSE06": 8.78, "DD-PBE0": 6.96, "r²SCAN": 4.29, "PBEsol": 4.9, "PBEsol on the mesh": 3.48}, "core's_part_of_a_in_HSE06_MHz": 2.01, "axial_b_MHz": {"HSE06": -1.41, "DD-PBE0": -0.99, "r²SCAN": -1.07, "PBEsol": -0.33, "PBEsol on the mesh": -1.44}, "principal_values_in_HSE06_MHz": [11.0, 9.35, 5.96], "axis_of_b_in_HSE06": "0.71 0.71 0.00", "quadrupole_coupling_eQVzz/h_MHz": {"HSE06": -6.88, "DD-PBE0": -6.61, "r²SCAN": -6.62, "PBEsol": -6.21, "PBEsol on the mesh": -6.38}, "η_in_HSE06": 0.11}, {"nucleus": "²⁹Si", "count": 2, "role": "the one with the most spin in HSE06", "place_Å": "1.23 1.23 1.94", "neighbours": "3 Si at 2.33 to 2.38 Å", "spin_on_each_atom": {"HSE06": 0.279, "DD-PBE0": 0.25, "r²SCAN": 0.266, "PBEsol": 0.195, "PBEsol on the mesh": 0.224}, "spin_in_its_sphere_in_HSE06": {"s": 0.045, "p": 0.089, "d": -0.001}, "isotropic_a_MHz": {"HSE06": -403, "DD-PBE0": -357, "r²SCAN": -394, "PBEsol": -293, "PBEsol on the mesh": -324}, "axial_b_MHz": {"HSE06": -27.9, "DD-PBE0": -24.7, "r²SCAN": -26.5, "PBEsol": -18.6, "PBEsol on the mesh": -21.4}, "principal_values_in_HSE06_MHz": [-458, -376, -373], "axis_of_b_in_HSE06": "0.57 0.57 0.58"}, {"nucleus": "²⁹Si", "count": 2, "caution": "Some of these results are doubtful; see the notes after them.", "place_Å": "-2.64 -2.64 0.62", "from_the_nearest_atom_with_the_most_spin_Å": 2.38, "neighbours": "4 Si at 2.36 to 2.38 Å", "spin_on_each_atom": {"HSE06": 0.047, "DD-PBE0": 0.045, "r²SCAN": 0.045, "PBEsol": 0.041, "PBEsol on the mesh": 0.043}, "spin_in_its_sphere_in_HSE06": {"s": 0.003, "p": 0.011, "d": 0.003}, "isotropic_a_MHz": {"HSE06": -27.2, "DD-PBE0": -22.8, "r²SCAN": -26.5, "PBEsol": -16.0, "PBEsol on the mesh": -30.6}, "axial_b_MHz": {"HSE06": -4.3, "DD-PBE0": -4.24, "r²SCAN": -4.23, "PBEsol": -4.04, "PBEsol on the mesh": -3.54}, "principal_values_in_HSE06_MHz": [-35.8, -23.6, -22.2], "axis_of_b_in_HSE06": "0.58 0.58 0.58", "notes_on_the_results": {"caution": ["Between the one k-point and the mesh, PBEsol differs by over a third in this shell's largest hyperfine coupling, so every method is rough there."]}}, {"nucleus": "²⁹Si", "count": 2, "caution": "Some of these results are doubtful; see the notes after them.", "place_Å": "-4.05 -4.05 1.91", "from_the_nearest_atom_with_the_most_spin_Å": 3.97, "neighbours": "4 Si at 2.36 to 2.37 Å", "spin_on_each_atom": {"HSE06": 0.027, "DD-PBE0": 0.025, "r²SCAN": 0.026, "PBEsol": 0.022, "PBEsol on the mesh": 0.028}, "spin_in_its_sphere_in_HSE06": {"s": 0.002, "p": 0.008, "d": 0.001}, "isotropic_a_MHz": {"HSE06": -20.6, "DD-PBE0": -16.1, "r²SCAN": -20.0, "PBEsol": -8.06, "PBEsol on the mesh": -21.4}, "axial_b_MHz": {"HSE06": -3.1, "DD-PBE0": -2.88, "r²SCAN": -2.99, "PBEsol": -2.39, "PBEsol on the mesh": -2.65}, "principal_values_in_HSE06_MHz": [-26.8, -18.0, -17.1], "axis_of_b_in_HSE06": "-0.56 -0.56 0.61", "notes_on_the_results": {"caution": ["Between the one k-point and the mesh, PBEsol differs by over a third in this shell's largest hyperfine coupling, so every method is rough there."]}}, {"nucleus": "²⁹Si", "count": 4, "place_Å": "1.36 4.08 4.66", "from_the_nearest_atom_with_the_most_spin_Å": 3.94, "neighbours": "4 Si at 2.35 to 2.36 Å", "spin_on_each_atom": {"HSE06": 0.018, "DD-PBE0": 0.018, "r²SCAN": 0.018, "PBEsol": 0.017, "PBEsol on the mesh": 0.018}, "spin_in_its_sphere_in_HSE06": {"s": 0.002, "p": 0.006, "d": 0.001}, "isotropic_a_MHz": {"HSE06": -16.1, "DD-PBE0": -15.6, "r²SCAN": -16.7, "PBEsol": -13.6, "PBEsol on the mesh": -15.3}, "axial_b_MHz": {"HSE06": -2.15, "DD-PBE0": -2.09, "r²SCAN": -2.1, "PBEsol": -1.82, "PBEsol on the mesh": -1.99}, "principal_values_in_HSE06_MHz": [-20.4, -14.2, -13.7], "axis_of_b_in_HSE06": "0.66 0.53 0.53"}, {"nucleus": "²⁹Si", "count": 2, "place_Å": "-5.43 -5.43 0.57", "from_the_nearest_atom_with_the_most_spin_Å": 6.08, "neighbours": "4 Si at 2.36 to 2.37 Å", "spin_on_each_atom": {"HSE06": 0.013, "DD-PBE0": 0.013, "r²SCAN": 0.014, "PBEsol": 0.012, "PBEsol on the mesh": 0.015}, "spin_in_its_sphere_in_HSE06": {"s": 0.001, "p": 0.005}, "isotropic_a_MHz": {"PBEsol": -12.6, "PBEsol on the mesh": -18.8}, "axial_b_MHz": {"HSE06": -1.7, "DD-PBE0": -1.66, "r²SCAN": -1.7, "PBEsol": -1.39, "PBEsol on the mesh": -1.33}, "principal_values_in_HSE06_MHz": [-15.4, -10.4, -10.1], "axis_of_b_in_HSE06": "0.63 0.63 0.45"}], "agreement_between_methods": {"about": "Each is against HSE06. The overlap is 1 − Σ|s − s′|/Σ(|s| + |s′|) over all atoms, and is 1 where their spins are the same. The counts and the mean are over the shells above that have a principal value of 5 MHz or more in HSE06, and the mean is of the changes' sizes, in the principal value whose axis lies nearest to that of HSE06's largest.", "DD-PBE0": {"overlap_of_the_atoms'_spins": 0.94, "shells_with_the_same_sign_of_a": "6 of 6", "same_strongest_shell": true, "mean_change_in_the_largest_principal_value_percent": 11}, "r²SCAN": {"overlap_of_the_atoms'_spins": 0.96, "shells_with_the_same_sign_of_a": "6 of 6", "same_strongest_shell": true, "mean_change_in_the_largest_principal_value_percent": 12}, "PBEsol": {"overlap_of_the_atoms'_spins": 0.8, "shells_with_the_same_sign_of_a": "6 of 6", "same_strongest_shell": true, "mean_change_in_the_largest_principal_value_percent": 29}}, "host_crystal": {"space_group": "Fd-3m", "primitive_cell_Å": ["0.0000 2.7221 -2.7221", "-2.7221 -2.7221 0.0000", "0.0000 2.7221 2.7221"], "supercell_matrix": [[-3, -6, -3], [-3, 0, 3], [-3, 0, -3]], "nearest_image_Å": 16.3}, "run_times": ["a rough start in PBEsol or PBEsol+U, an HSE06 relaxation, and the couplings in HSE06 and then in the three other methods, and in PBEsol on a mesh, in VASP (216 atoms): 7,609 s on 32 vCPUs (AMD EPYC)."]}